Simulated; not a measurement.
{"formula": "Rb3P2Br9", "space_group": "P-3m1", "property": "electric field gradients and quadrupole couplings", "method": {"name": "r²SCAN+rVV10", "program": "dft", "known_error": "In our tests on 74 crystals, 83 quadrupole couplings of various elements lay typically 10% from the measured ones, and within 25% four times in five, though small ones can be far off."}, "notes": ["The gradients are for atoms at rest. Vzz is the tensor's principal value of largest size. A coupling is the size of eQVzz/h, for the isotope's tabulated quadrupole moment Q (Stone, IAEA, INDC(NDS)-0833, 2021). A site's number counts its element's sites in the structure's order.", "The remaining notes are on the crystal's structure and ground state.", "The gap of a halide in r²SCAN+rVV10 is typically 25 to 35% too narrow, by our tests."], "values": {"sites": {"Rb1": {"Vzz_1e21_V_per_m2": 1.31, "asymmetry": 0.0, "isotope": "87Rb", "quadrupole_coupling_size_MHz": 4.22, "highest_NQR_line_MHz": 2.11}, "Rb2": {"Vzz_1e21_V_per_m2": -0.7, "asymmetry": 0.0, "isotope": "87Rb", "quadrupole_coupling_size_MHz": 2.27, "highest_NQR_line_MHz": 1.14}, "P": {"Vzz_1e21_V_per_m2": -1.92, "asymmetry": 0.0}, "Br1": {"Vzz_1e21_V_per_m2": 34.7, "asymmetry": 0.01, "Vzz_axis": "towards a neighbouring P", "isotope": "79Br", "quadrupole_coupling_size_MHz": 259, "highest_NQR_line_MHz": 130}, "Br2": {"Vzz_1e21_V_per_m2": 45.1, "asymmetry": 0.01, "Vzz_axis": "towards a neighbouring P", "isotope": "79Br", "quadrupole_coupling_size_MHz": 337, "highest_NQR_line_MHz": 168}}}, "structure": {"cell": {"a": 7.41, "c": 9.08}, "sites": [["Rb", "1a", 0, 0, 0], ["Rb", "2d", "1/3", "2/3", 0.3176], ["P", "2d", "1/3", "2/3", 0.8102], ["Br", "3e", 0.5, 0, 0], ["Br", "6i", 0.175, 0.825, 0.6678]], "relaxed_in": "r²SCAN+rVV10", "starting_structure": "a calculated one, made by putting other elements into a structure from the Materials Project or the Crystallography Open Database and relaxing it with the learned potential PET-OMat"}, "ground_state": {"method": "r²SCAN+rVV10", "program": "dft", "energy_above_hull_meV_per_atom": 0, "magnetic_order": "none"}, "notes_on_the_results": {"notes": ["By Löwdin's projections, Br1's p orbital along the axis of Vzz holds 1.58 electrons, and the two across it 1.95 each on average; Br2's p orbital along the axis of Vzz holds 1.47 electrons, and the two across it 1.94 each on average. These counts move charge from anions to cations, so they compare only between sites with like neighbours, and to about 0.03 electron. In our tests such counts followed large changes of a gradient, but not always those of about 10%."]}, "run_times": {"this_property": ["r²SCAN+rVV10 single point with electric field gradients (14 atoms, 100 k-points): 20 s on 4 vCPUs (AMD EPYC).", "r²SCAN+rVV10 single point (14 atoms, 100 k-points): 25 s on 4 vCPUs (AMD EPYC).", "Together these used 3.0 vCPU-minutes."]}}